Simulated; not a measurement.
{"material": "Pt₃Zn on 3C-SiC(001)", "family": "contacts to silicon carbide", "design": {"semiconductor": "3C-SiC", "face": "(001)", "contact": "Pt3Zn"}, "name": "Pt₃Zn on 3C-SiC(001)", "semiconductor": "3C-SiC", "semiconductor_face": "(001)", "contact": "Pt3Zn", "contact_structure": "relaxed from COD 1522607", "contact_space_group": "Pm-3m", "spin": "none, so any magnetic order is left out", "terminating_element": null, "segregated_element": null, "method": "Periodic cells of alternating semiconductor and contact, each with two interfaces and its own orientation of the contact, which takes the strain. The learned potential PET-MAD chose each cell's endings and arrangement. Our DFT code then relaxed all but the semiconductor's middle in r²SCAN (PAW, 480 eV). A barrier joins r²SCAN's Fermi level to the bulk's HSE06 band edges through the electrostatic potential in that middle, with spin–orbit coupling in the valence edge. It and the interface energy are means of the cell's two interfaces. The interface energy is against the bulk semiconductor and the strained contact, whose strain energy is the learned potential's, at the chemical potentials given, which are in the middle of any range that is left free, and against the pure element for any added atoms. That with no reservoir has each cell at the potentials that favour it least, of those that the two crystals allow. A relaxation has settled once its forces are under 0.12 eV/Å and the next step promises under 0.03 eV, or once they are under 0.35 eV/Å and two steps have gained under 0.03 eV.", "check_against_measurements": {"summary": "This method failed its comparison with measurements on such contacts. Against 8 published barriers of cleanly laid or reacted contacts on bare 6H-SiC, it was 0.39 eV off (root mean square), and 0.18 eV too high on average. Seven more, on oxygen-covered 3C-SiC, were 0.71 eV too low. Over all 15, the difference between two contacts was 0.51 eV off, which is worse than the 0.41 eV of predicting none, and had the right sign in only 12 of 23 pairs that differ by 0.2 eV or more. Most compounds, and interface energies, are unchecked. The calculated gaps are 0.11 to 0.14 eV under the measured ones in Hara's thesis (Kyoto University). So these values are this method's, and aren't known to be a real contact's.", "properties": {}}, "notes": ["with one cell, the barrier is that of the arrangement found, and another search could give a different one", "every interface is clean and at 0 K; the search lets the outer 3 to 4 Å of each crystal mix, which for a reactive metal can take up most or all of the contact, as that may be only 11 Å thick", "the search is short and can miss the lowest arrangement, and the barriers have no image lowering or band bending", "the k-mesh is shifted to leave out the zone's centre, so states at a band's very edge aren't sampled; a negative barrier means that the Fermi level lies in the band, and its size is rough", "VASP supplied the band edges' small steps from the k-mesh to the true extrema, and the spin–orbit shift"], "electron_barrier_eV": 0.72, "hole_barrier_eV": 1.5, "hse06_band_gap_eV": 2.22, "interface_energy_J_per_m2": 0.37, "interface_energy_with_no_reservoir_J_per_m2": 0.89, "values_are": "means over the cells", "cells_without_a_result": 0, "barrier_standard_error_eV": 0.27, "barrier_standard_error_is": "from the 0.27 eV by which such a contact's cells usually scatter", "chemical_potentials_against_the_elements_eV": {"Si": -0.36, "C": -0.36, "Pt": -0.24, "Zn": -0.73}, "cells": [{"contact_face": "(100)", "contact_strains_percent": [-0.0, -0.0], "area_angstrom2": 75.8, "formula": "C88Pt52Si97Zn15", "electron_barrier_eV": 0.72, "hole_barrier_eV": 1.5, "interface_energy_J_per_m2": 0.37, "k_mesh": [4, 4, 1], "largest_force_eV_per_angstrom": 0.053, "relaxation_settled": true, "thickest_mixed_layer_angstrom": 0.7, "contact_atoms": 67, "contact_atoms_over_3.6_angstrom_from_the_semiconductors": 45, "structure_from_the_learned_potential": {"lattice_angstrom": [[6.157, 6.157, 0.0], [-6.157, 6.157, 0.0], [0.655, -1.248, 39.813]], "species": ["Zn", "Zn", "Zn", "Pt", "Pt", "Zn", "Pt", "Pt", "Zn", "Pt", "Si", "Pt", "Pt", "Pt", "Pt", "Pt", "Pt", "Pt", "Pt", "Si", "Si", "Si", "Si", "Si", "Si", "Si", "Si", "C", "C", "C", "C", "C", "C", "C", "C", "Si", "Si", "Si", "Si", "Si", "Si", "Si", "Si", "C", "C", "C", "C", "C", "C", "C", "C", "Si", "Si", "Si", "Si", "Si", "Si", "Si", "Si", "C", "C", "C", "C", "C", "C", "C", "C", "Si", "Si", "Si", "Si", "Si", "Si", "Si", "Si", "C", "C", "C", "C", "C", "C", "C", "C", "Si", "Si", "Si", "Si", "Si", "Si", "Si", "Si", "C", "C", "C", "C", "C", "C", "C", "C", "Si", "Si", "Si", "Si", "Si", "Si", "Si", "Si", "C", "C", "C", "C", "C", "C", "C", "C", "Si", "Si", "Si", "Si", "Si", "Si", "Si", "Si", "C", "C", "C", "C", "C", "C", "C", "C", "Si", "Si", "Si", "Si", "Si", "Si", "Si", "Si", "C", "C", "C", "C", "C", "C", "C", "C", "Si", "Si", "Si", "Si", "Si", "Si", "Si", "Si", "C", "C", "C", "C", "C", "C", "C", "C", "Si", "Si", "Si", "Si", "Si", "Si", "Si", "Si", "C", "C", "C", "C", "C", "C", "C", "C", "Si", "Si", "Si", "Si", "Si", "Si", "Si", "Si", "C", "C", "C", "C", "C", "C", "C", "C", "Si", "Si", "Si", "Si", "Si", "Si", "Si", "Si", "Pt", "Pt", "Pt", "Pt", "Pt", "Pt", "Pt", "Pt", "Pt", "Pt", "Zn", "Pt", "Pt", "Pt", "Pt", "Zn", "Zn", "Zn", "Zn", "Pt", "Pt", "Pt", "Pt", "Pt", "Pt", "Pt", "Pt", "Pt", "Pt", "Zn", "Zn", "Zn", "Zn", "Zn", "Pt", "Pt", "Pt", "Pt", "Pt", "Pt", "Pt", "Pt", "Pt", "Pt", "Pt", "Pt", "Pt", "Pt", "Pt"], "cartesian_positions_angstrom": [[5.507, 5.739, -16.775], [0.64, 3.547, -16.76], [-1.875, 8.264, -16.602], [-0.502, 5.862, -16.551], [0.493, 9.58, -16.565], [1.844, 7.171, -16.603], [-1.85, 1.997, -16.519], [-4.353, 7.279, -16.523], [-3.096, 4.634, -16.43], [3.078, 4.625, -16.409], [-0.022, 1.554, -15.015], [1.59, 3.252, -14.342], [4.571, 5.98, -14.342], [1.551, 6.099, -14.294], [-1.547, 9.304, -14.291], [-4.665, 5.803, -14.276], [-1.495, 3.461, -14.27], [1.609, 9.118, -14.22], [-1.61, 6.296, -14.21], [-0.01, 6.192, -12.571], [0.013, 9.216, -12.57], [0.044, 3.149, -12.553], [-0.043, 12.259, -12.552], [-3.06, 9.247, -12.548], [3.059, 6.16, -12.55], [-3.13, 6.144, -12.531], [-3.035, 3.108, -12.533], [-0.001, 1.547, -11.496], [3.104, 7.702, -11.449], [-3.105, 7.706, -11.447], [-0.0, 7.704, -11.438], [0.009, 4.655, -11.431], [-0.01, 10.752, -11.43], [3.078, 4.626, -11.428], [-3.08, 4.625, -11.404], [1.523, 1.55, -10.363], [-1.524, 1.542, -10.364], [-1.547, 7.7, -10.359], [1.546, 7.705, -10.36], [-1.533, 4.631, -10.344], [1.532, 10.774, -10.343], [-1.543, 10.772, -10.344], [1.542, 4.632, -10.344], [-1.533, 3.08, -9.268], [-4.626, 6.167, -9.268], [1.53, 3.084, -9.265], [4.625, 6.163, -9.266], [-1.547, 9.233, -9.26], [1.545, 6.171, -9.261], [-1.54, 6.168, -9.26], [1.538, 9.236, -9.259], [-3.083, 6.163, -8.173], [-3.076, 3.079, -8.173], [3.072, 3.079, -8.17], [3.083, 6.164, -8.171], [-0.003, 9.235, -8.169], [0.002, 6.166, -8.17], [-0.002, 3.082, -8.168], [-6.157, 6.162, -8.168], [-3.079, 4.621, -7.086], [3.078, 4.622, -7.083], [-0.001, 4.623, -7.082], [-0.001, 10.777, -7.082], [3.081, 7.7, -7.079], [-3.082, 7.699, -7.079], [-0.001, 1.543, -7.078], [-0.001, 7.7, -7.077], [-1.54, 4.621, -5.991], [-4.618, 4.619, -5.992], [4.617, 4.619, -5.991], [1.539, 4.621, -5.991], [1.54, 7.699, -5.989], [-1.541, 7.698, -5.989], [-1.539, 1.542, -5.988], [-4.619, 7.698, -5.988], [-1.54, 3.081, -4.901], [-1.54, 6.159, -4.901], [-4.618, 6.157, -4.901], [1.539, 3.081, -4.901], [1.539, 6.159, -4.901], [1.54, 9.238, -4.901], [-1.54, 9.237, -4.9], [4.617, 6.158, -4.901], [0.0, 0.0, -3.81], [0.0, 3.079, -3.81], [-3.079, 3.079, -3.81], [-3.079, 6.157, -3.81], [3.079, 3.079, -3.81], [3.079, 6.157, -3.81], [0.0, 6.157, -3.81], [0.0, 9.236, -3.81], [0.0, 1.539, -2.721], [0.0, 4.618, -2.721], [-3.079, 4.618, -2.721], [-3.079, 7.696, -2.721], [3.079, 4.618, -2.721], [3.079, 7.696, -2.721], [0.0, 7.696, -2.721], [0.0, 10.775, -2.721], [1.539, 10.775, -1.633], [1.539, 1.539, -1.633], [4.618, 7.696, -1.633], [-1.539, 4.618, -1.633], [-1.539, 7.696, -1.633], [4.618, 4.618, -1.633], [1.539, 4.618, -1.633], [1.539, 7.696, -1.633], [-4.618, 6.157, -0.544], [1.539, 3.079, -0.544], [-1.539, 3.079, -0.544], [-1.539, 6.157, -0.544], [-1.539, 9.236, -0.544], [4.618, 6.157, -0.544], [1.539, 6.157, -0.544], [1.539, 9.236, -0.544], [-3.079, 3.079, 0.544], [-3.079, 6.157, 0.544], [0.0, 0.0, 0.544], [0.0, 3.079, 0.544], [0.0, 6.157, 0.544], [0.0, 9.236, 0.544], [3.079, 3.079, 0.544], [3.079, 6.157, 0.544], [-3.079, 4.618, 1.633], [-3.079, 7.696, 1.633], [0.0, 1.539, 1.633], [0.0, 4.618, 1.633], [0.0, 7.696, 1.633], [0.0, 10.775, 1.633], [3.079, 4.618, 1.633], [3.079, 7.696, 1.633], [4.618, 7.696, 2.721], [-1.539, 4.618, 2.721], [-4.618, 4.618, 2.721], [1.539, 1.539, 2.721], [1.539, 4.618, 2.721], [1.539, 7.696, 2.721], [-1.539, 7.696, 2.721], [4.618, 4.618, 2.721], [-1.539, 3.079, 3.81], [-1.539, 6.157, 3.81], [-4.618, 6.157, 3.81], [1.539, 3.079, 3.81], [1.539, 6.157, 3.81], [1.539, 9.236, 3.81], [-1.539, 9.236, 3.81], [4.618, 6.157, 3.81], [-0.0, -0.002, 4.9], [-0.0, 3.077, 4.9], [-3.078, 3.078, 4.899], [-3.078, 6.155, 4.897], [3.079, 3.076, 4.898], [3.079, 6.154, 4.899], [0.001, 6.154, 4.9], [0.001, 9.234, 4.9], [-3.079, 7.694, 5.984], [3.079, 7.694, 5.986], [-0.0, 1.537, 5.99], [0.0, 7.694, 5.989], [3.079, 4.613, 5.99], [-3.079, 4.619, 5.99], [-0.0, 10.773, 5.993], [0.001, 4.615, 5.994], [-1.541, 7.695, 7.075], [1.542, 7.691, 7.075], [-1.541, 1.538, 7.076], [-4.615, 7.692, 7.075], [-1.541, 4.623, 7.082], [-1.54, 10.764, 7.083], [-4.617, 4.62, 7.083], [1.543, 4.605, 7.082], [1.537, 9.232, 8.165], [4.62, 6.152, 8.165], [1.542, 6.148, 8.166], [-1.541, 3.081, 8.166], [-1.545, 6.168, 8.175], [-1.546, 9.22, 8.178], [-4.61, 6.164, 8.177], [1.546, 3.06, 8.177], [-3.081, 3.085, 9.249], [3.083, 6.139, 9.25], [0.0, 6.162, 9.252], [0.002, 3.065, 9.252], [0.002, 0.006, 9.255], [-0.0, 9.219, 9.257], [-3.077, 6.185, 9.283], [-3.078, 9.198, 9.286], [3.079, 7.69, 10.31], [0.001, 10.771, 10.314], [0.001, 4.614, 10.312], [-3.083, 4.642, 10.345], [3.082, 4.582, 10.349], [-0.012, 1.537, 10.358], [0.014, 7.687, 10.36], [-3.078, 7.69, 10.447], [-1.535, 4.561, 11.415], [1.536, 4.663, 11.422], [-4.634, 4.638, 11.437], [1.577, 7.71, 11.441], [4.585, 7.669, 11.438], [-1.519, 10.748, 11.436], [1.488, 1.582, 11.558], [-1.484, 7.639, 11.562], [1.767, 9.267, 13.107], [4.392, 6.113, 13.111], [-1.539, 3.043, 13.164], [1.543, 6.178, 13.173], [-5.157, 6.081, 13.176], [-0.984, 9.306, 13.171], [1.172, 3.278, 13.201], [-1.172, 5.932, 13.204], [-3.066, 7.696, 13.727], [0.026, 4.631, 15.346], [0.021, 10.779, 15.368], [-2.484, 9.735, 15.392], [-3.645, 5.668, 15.4], [5.064, 7.222, 15.415], [1.164, 8.166, 15.424], [2.595, 5.926, 15.489], [-2.548, 3.322, 15.488], [-1.212, 7.102, 15.56], [1.265, 2.136, 15.57], [4.353, 5.281, 17.376], [-3.054, 7.687, 17.36], [1.853, 10.124, 17.383], [0.617, 6.434, 17.454], [-0.576, 2.801, 17.431], [3.104, 7.705, 17.393], [1.865, 4.029, 17.398], [-5.497, 6.44, 17.403], [-0.609, 8.959, 17.36], [-1.825, 5.201, 17.392], [2.491, 5.884, 19.335], [1.257, 2.154, 19.33], [0.04, 10.777, 19.345], [-1.217, 7.061, 19.322], [-2.448, 3.379, 19.366], [4.941, 7.116, 19.348], [-2.431, 9.558, 19.281], [-3.638, 5.812, 19.34], [1.252, 8.322, 19.343], [-0.007, 4.602, 19.382], [4.326, 5.215, 21.245], [-3.04, 7.713, 21.231], [1.906, 10.168, 21.327], [0.635, 6.464, 21.288], [-0.629, 2.762, 21.367], [3.094, 7.696, 21.34], [1.913, 4.019, 21.221], [-5.515, 6.471, 21.222], [-0.628, 8.911, 21.218], [-1.82, 5.23, 21.378]]}, "structure_relaxed_in_r2scan": {"lattice_angstrom": [[6.157, 6.157, 0.0], [-6.157, 6.157, 0.0], [0.663, -1.24, 39.67]], "species": ["Zn", "Zn", "Zn", "Pt", "Pt", "Zn", "Pt", "Pt", "Zn", "Pt", "Si", "Pt", "Pt", "Pt", "Pt", "Pt", "Pt", "Pt", "Pt", "Si", "Si", "Si", "Si", "Si", "Si", "Si", "Si", "C", "C", "C", "C", "C", "C", "C", "C", "Si", "Si", "Si", "Si", "Si", "Si", "Si", "Si", "C", "C", "C", "C", "C", "C", "C", "C", "Si", "Si", "Si", "Si", "Si", "Si", "Si", "Si", "C", "C", "C", "C", "C", "C", "C", "C", "Si", "Si", "Si", "Si", "Si", "Si", "Si", "Si", "C", "C", "C", "C", "C", "C", "C", "C", "Si", "Si", "Si", "Si", "Si", "Si", "Si", "Si", "C", "C", "C", "C", "C", "C", "C", "C", "Si", "Si", "Si", "Si", "Si", "Si", "Si", "Si", "C", "C", "C", "C", "C", "C", "C", "C", "Si", "Si", "Si", "Si", "Si", "Si", "Si", "Si", "C", "C", "C", "C", "C", "C", "C", "C", "Si", "Si", "Si", "Si", "Si", "Si", "Si", "Si", "C", "C", "C", "C", "C", "C", "C", "C", "Si", "Si", "Si", "Si", "Si", "Si", "Si", "Si", "C", "C", "C", "C", "C", "C", "C", "C", "Si", "Si", "Si", "Si", "Si", "Si", "Si", "Si", "C", "C", "C", "C", "C", "C", "C", "C", "Si", "Si", "Si", "Si", "Si", "Si", "Si", "Si", "C", "C", "C", "C", "C", "C", "C", "C", "Si", "Si", "Si", "Si", "Si", "Si", "Si", "Si", "Pt", "Pt", "Pt", "Pt", "Pt", "Pt", "Pt", "Pt", "Pt", "Pt", "Zn", "Pt", "Pt", "Pt", "Pt", "Zn", "Zn", "Zn", "Zn", "Pt", "Pt", "Pt", "Pt", "Pt", "Pt", "Pt", "Pt", "Pt", "Pt", "Zn", "Zn", "Zn", "Zn", "Zn", "Pt", "Pt", "Pt", "Pt", "Pt", "Pt", "Pt", "Pt", "Pt", "Pt", "Pt", "Pt", "Pt", "Pt", "Pt"], "cartesian_positions_angstrom": [[5.536, 5.776, -16.722], [0.595, 3.497, -16.712], [-1.853, 8.245, -16.547], [-0.532, 5.765, -16.43], [0.526, 9.669, -16.444], [1.802, 7.171, -16.554], [-1.865, 1.985, -16.383], [-4.387, 7.278, -16.37], [-3.092, 4.619, -16.448], [3.08, 4.613, -16.302], [-0.046, 1.575, -14.894], [1.602, 3.231, -14.324], [4.556, 6.007, -14.326], [1.564, 6.031, -14.273], [-1.565, 9.372, -14.272], [-4.691, 5.532, -14.321], [-1.464, 3.707, -14.313], [1.598, 8.901, -14.168], [-1.599, 6.506, -14.153], [0.01, 6.187, -12.551], [-0.004, 9.209, -12.554], [0.026, 3.151, -12.55], [-0.02, 12.249, -12.556], [-3.068, 9.238, -12.522], [3.065, 6.157, -12.522], [-3.174, 6.118, -12.56], [-2.99, 3.118, -12.56], [0.001, 1.542, -11.502], [3.114, 7.709, -11.454], [-3.113, 7.686, -11.454], [0.001, 7.699, -11.42], [0.011, 4.65, -11.416], [-0.009, 10.748, -11.42], [3.08, 4.619, -11.41], [-3.079, 4.618, -11.416], [1.522, 1.545, -10.362], [-1.521, 1.536, -10.363], [-1.552, 7.686, -10.359], [1.553, 7.71, -10.358], [-1.537, 4.627, -10.341], [1.537, 10.769, -10.341], [-1.54, 10.766, -10.332], [1.542, 4.631, -10.329], [-1.53, 3.074, -9.265], [-4.627, 6.164, -9.264], [1.531, 3.079, -9.258], [4.627, 6.16, -9.259], [-1.549, 9.223, -9.257], [1.55, 6.173, -9.255], [-1.543, 6.162, -9.254], [1.543, 9.234, -9.254], [-3.084, 6.161, -8.171], [-3.073, 3.077, -8.172], [3.073, 3.075, -8.168], [3.085, 6.164, -8.168], [-0.002, 9.23, -8.171], [0.002, 6.166, -8.171], [-0.001, 3.079, -8.166], [-6.156, 6.159, -8.166], [-3.079, 4.618, -7.083], [3.079, 4.619, -7.082], [0.0, 4.622, -7.082], [-0.0, 10.772, -7.082], [3.082, 7.699, -7.077], [-3.082, 7.696, -7.077], [0.0, 1.54, -7.075], [-0.0, 7.698, -7.076], [-1.54, 4.621, -5.991], [-4.618, 4.616, -5.991], [4.618, 4.618, -5.991], [1.54, 4.62, -5.991], [1.541, 7.697, -5.989], [-1.541, 7.697, -5.989], [-1.539, 1.54, -5.987], [-4.618, 7.697, -5.986], [-1.539, 3.081, -4.9], [-1.539, 6.158, -4.899], [-4.618, 6.156, -4.9], [1.539, 3.08, -4.899], [1.54, 6.158, -4.899], [1.54, 9.235, -4.899], [-1.54, 9.236, -4.899], [4.618, 6.156, -4.899], [0.0, 0.0, -3.81], [0.0, 3.079, -3.81], [-3.079, 3.079, -3.81], [-3.079, 6.157, -3.81], [3.079, 3.079, -3.81], [3.079, 6.157, -3.81], [0.0, 6.157, -3.81], [0.0, 9.236, -3.81], [0.0, 1.539, -2.721], [0.0, 4.618, -2.721], [-3.079, 4.618, -2.721], [-3.079, 7.696, -2.721], [3.079, 4.618, -2.721], [3.079, 7.696, -2.721], [0.0, 7.696, -2.721], [0.0, 10.775, -2.721], [1.539, 10.775, -1.633], [1.539, 1.539, -1.633], [4.618, 7.696, -1.633], [-1.539, 4.618, -1.633], [-1.539, 7.696, -1.633], [4.618, 4.618, -1.633], [1.539, 4.618, -1.633], [1.539, 7.696, -1.633], [-4.618, 6.157, -0.544], [1.539, 3.079, -0.544], [-1.539, 3.079, -0.544], [-1.539, 6.157, -0.544], [-1.539, 9.236, -0.544], [4.618, 6.157, -0.544], [1.539, 6.157, -0.544], [1.539, 9.236, -0.544], [-3.079, 3.079, 0.544], [-3.079, 6.157, 0.544], [0.0, 0.0, 0.544], [0.0, 3.079, 0.544], [0.0, 6.157, 0.544], [0.0, 9.236, 0.544], [3.079, 3.079, 0.544], [3.079, 6.157, 0.544], [-3.079, 4.618, 1.633], [-3.079, 7.696, 1.633], [0.0, 1.539, 1.633], [0.0, 4.618, 1.633], [0.0, 7.696, 1.633], [0.0, 10.775, 1.633], [3.079, 4.618, 1.633], [3.079, 7.696, 1.633], [4.618, 7.696, 2.721], [-1.539, 4.618, 2.721], [-4.618, 4.618, 2.721], [1.539, 1.539, 2.721], [1.539, 4.618, 2.721], [1.539, 7.696, 2.721], [-1.539, 7.696, 2.721], [4.618, 4.618, 2.721], [-1.539, 3.079, 3.81], [-1.539, 6.157, 3.81], [-4.618, 6.157, 3.81], [1.539, 3.079, 3.81], [1.539, 6.157, 3.81], [1.539, 9.236, 3.81], [-1.539, 9.236, 3.81], [4.618, 6.157, 3.81], [-0.001, -0.001, 4.901], [-0.0, 3.078, 4.902], [-3.079, 3.08, 4.901], [-3.079, 6.157, 4.899], [3.079, 3.078, 4.899], [3.079, 6.156, 4.901], [0.0, 6.156, 4.902], [0.001, 9.236, 4.902], [-3.078, 7.696, 5.986], [3.078, 7.696, 5.989], [-0.002, 1.539, 5.992], [0.001, 7.696, 5.992], [3.08, 4.615, 5.991], [-3.08, 4.619, 5.992], [-0.0, 10.774, 5.994], [0.0, 4.617, 5.995], [-1.542, 7.698, 7.078], [1.542, 7.694, 7.081], [-1.543, 1.54, 7.081], [-4.615, 7.693, 7.078], [-1.542, 4.625, 7.084], [-1.54, 10.77, 7.086], [-4.618, 4.621, 7.086], [1.543, 4.61, 7.084], [1.534, 9.234, 8.17], [4.622, 6.156, 8.169], [1.544, 6.15, 8.169], [-1.546, 3.085, 8.169], [-1.546, 6.17, 8.172], [-1.546, 9.226, 8.179], [-4.611, 6.164, 8.177], [1.546, 3.064, 8.171], [-3.089, 3.089, 9.256], [3.088, 6.144, 9.256], [-0.003, 6.164, 9.248], [0.002, 3.07, 9.246], [0.004, 0.009, 9.261], [-0.004, 9.225, 9.264], [-3.077, 6.183, 9.282], [-3.08, 9.208, 9.282], [3.078, 7.695, 10.316], [-0.001, 10.775, 10.326], [-0.0, 4.616, 10.302], [-3.09, 4.644, 10.358], [3.088, 4.589, 10.358], [-0.004, 1.546, 10.358], [0.003, 7.687, 10.364], [-3.077, 7.695, 10.427], [-1.534, 4.556, 11.409], [1.533, 4.673, 11.412], [-4.65, 4.671, 11.463], [1.565, 7.713, 11.44], [4.592, 7.674, 11.434], [-1.51, 10.729, 11.462], [1.508, 1.597, 11.556], [-1.508, 7.635, 11.565], [1.86, 9.276, 13.094], [4.315, 6.122, 13.101], [-1.471, 3.028, 13.179], [1.484, 6.196, 13.183], [-5.25, 6.138, 13.205], [-0.889, 9.268, 13.199], [1.23, 3.312, 13.216], [-1.225, 5.904, 13.221], [-3.062, 7.7, 13.678], [0.02, 4.624, 15.283], [0.025, 10.781, 15.401], [-2.483, 9.713, 15.358], [-3.637, 5.672, 15.347], [5.084, 7.21, 15.368], [1.151, 8.179, 15.371], [2.566, 5.902, 15.498], [-2.509, 3.334, 15.509], [-1.216, 7.1, 15.558], [1.272, 2.139, 15.57], [4.361, 5.273, 17.338], [-3.051, 7.688, 17.342], [1.848, 10.13, 17.349], [0.625, 6.433, 17.4], [-0.575, 2.804, 17.397], [3.103, 7.696, 17.335], [1.869, 4.024, 17.368], [-5.494, 6.448, 17.394], [-0.608, 8.952, 17.35], [-1.823, 5.215, 17.37], [2.485, 5.875, 19.303], [1.26, 2.166, 19.303], [0.026, 10.77, 19.308], [-1.202, 7.063, 19.303], [-2.445, 3.382, 19.3], [4.93, 7.093, 19.305], [-2.433, 9.552, 19.258], [-3.636, 5.839, 19.307], [1.243, 8.304, 19.304], [0.017, 4.625, 19.348], [4.307, 5.218, 21.226], [-3.025, 7.71, 21.226], [1.913, 10.184, 21.223], [0.636, 6.469, 21.302], [-0.636, 2.754, 21.257], [3.097, 7.707, 21.277], [1.905, 4.014, 21.192], [-5.521, 6.473, 21.186], [-0.615, 8.917, 21.193], [-1.824, 5.222, 21.325]]}}], "notes_on_the_results": {"notes": ["the search could add or remove atoms at the chemical potentials given, as if from a reservoir, and the interface energy includes what that gained; had the two crystals been their only source, with pure elements left over, the same cells would give 0.89 J/m², or less if those elements reacted in turn"]}, "run_times": ["structure search with the learned potential PET-MAD (252 atoms): 1,898 s on 16 vCPUs (AMD EPYC).", "r²SCAN relaxation in our DFT code (252 atoms): 345 s on 16 vCPUs (Intel Xeon).", "r²SCAN single point in our DFT code (252 atoms): 5,067 s on 16 vCPUs (Intel Xeon)."]}